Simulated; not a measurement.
{"formula": "TbMoO4Cl", "space_group": "C2/m", "property": "refractive index and optical absorption", "method": {"name": "r²SCAN by independent particles, moved to HSE06's gap, without excitons, local fields, phonons or spin–orbit coupling", "program": "our DFT code"}, "notes": ["The 4f electrons of Tb are held in the core, so every transition from or to them is missing, and the real crystal can absorb light below these onsets.", "The onsets share the error of HSE06's gap. In our tests on 25 oxides of early transition metals to which it gave 2 to 4 eV, HSE06 missed the measured gap, mostly an edge of absorption, by 0.4 eV on average, and was usually too wide.", "Coordinates of k are in the reciprocal axes of the conventional cell.", "The remaining notes are on the crystal's structure and ground state.", "Tb is calculated as trivalent, with its 4f electrons held in the core, so their moment and levels are left out. Its PAW file is pslibrary's, regenerated with an added f projector that was set by agreement with VASP.", "The gap in r²SCAN is usually too narrow, but the 4f levels that are left out, above all Pr's and Tb's, can really lie inside a wide gap, and make the real one narrower still."], "structure": {"cell": {"a": 10.259, "b": 7.26, "c": 6.842, "beta": 107.14}, "sites": [["Tb", "4i", 0.2229, 0, 0.1109], ["Mo", "4i", 0.3626, 0, 0.7317], ["O", "4i", 0.2951, 0, 0.4667], ["O", "4i", 0.4592, 0, 0.2017], ["O", "8j", 0.199, 0.3114, 0.1525], ["Cl", "4i", 0.0095, 0, 0.7632]], "relaxed_in": "r²SCAN", "starting_structure": "a calculated one from the Materials Project"}, "values": {"refractive_index_at_long_wavelengths": 1.95, "electronic_permittivity": 3.81, "refractive_index_at_589_nm": 2.0, "refractive_index_at_589_nm_by_polarisation": {"along b": 1.91, "along c": 2.04, "perpendicular to the bc plane": 2.04}, "birefringence_at_long_wavelengths": 0.122, "birefringence_at_589_nm": 0.134, "abbe_number": 28, "onset_of_direct_absorption_at_1_per_μm_eV": 4.46, "onset_above_band_gap_eV": 0.63, "onset_of_direct_absorption_at_10_per_μm_eV": 5.08, "direct_absorption_at_589_nm_per_μm": 0, "efficiency_of_an_ideal_solar_cell_0.5_μm_thick_by_direct_absorption_percent": 0.0}, "ground_state": {"method": "r²SCAN", "program": "our DFT code", "energy_above_hull_meV_per_atom": 0, "magnetic_order_without_4f_moments": "none"}, "notes_on_the_results": {"notes": ["Every transition is moved up by 0.88 eV, which makes the least direct gap 4.20 eV, as in HSE06. The band gap in HSE06 is 3.83 eV, and without phonons nothing is absorbed between the two.", "The transition across r²SCAN's least direct gap, at a point near k = (0.03, 0.03, 0.09), is forbidden or nearly so: its Kane energy 2|p|²/m is under 0.01 eV. The first transition at that point whose mean Kane energy is 1 eV or more lies 1.65 eV higher.", "Some polarisation reaches 1 per μm at 4.42 eV, and at 4.63 eV all of them do, a spread of 0.20 eV. The first polarisation lies nearly perpendicular to the bc plane and the last perpendicular to the ab plane, 78° apart.", "Up to 11 eV, the mean ε₂, smoothed, has peaks of 4.8 at 6.1 eV and 5.8 at 9.3 eV."], "on_the_method": {"known_error": "We have no test with 4f electrons held in the core, and in our tests on 54 other crystals with direct gaps over 1.2 eV, it missed the refractive index measured below the gap by 3% on average."}}, "run_times": {"this_property": ["Our DFT code, HSE06 single point with band energies (14 atoms, 48 k-points, bands at 5 k-points): 1.7 min on 16 vCPUs (AMD EPYC).", "Our DFT code, r²SCAN single point with independent-particle optics, 2 runs (14 atoms, 72 k-points): 16 s (1 k-point for the optics, 45 empty bands) and 4.4 min (70 empty bands) on 4 vCPUs (AMD EPYC).", "Together these used 46 vCPU-minutes."]}}